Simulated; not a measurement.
{"formula": "InTi4S8", "space_group": "R-3m", "property": "electric field gradients and quadrupole couplings", "method": {"name": "r²SCAN", "program": "dft", "known_error": "In our tests on 74 crystals, 83 quadrupole couplings of various elements lay typically 10% from the measured ones, and within 25% four times in five, though small ones can be far off."}, "notes": ["The gradients are for atoms at rest. Vzz is the tensor's principal value of largest size. A coupling is the size of eQVzz/h, for the isotope's tabulated quadrupole moment Q (Stone, IAEA, INDC(NDS)-0833, 2021). A site's number counts its element's sites in the structure's order.", "Spin–orbit coupling is left out, which can move the gradients at and beside In. In our tests it moved some heavy elements' by next to nothing, and Bi's in Bi₂Se₃ by over half."], "values": {"sites": {"In": {"Vzz_1e21_V_per_m2": -4.28, "asymmetry": 0.0, "Vzz_axis": "along c", "isotope": "115In", "quadrupole_coupling_size_MHz": 79.9, "highest_NQR_line_MHz": 13.3}, "Ti1": {"Vzz_1e21_V_per_m2": -0.84, "asymmetry": 0.0, "isotope": "49Ti", "quadrupole_coupling_size_MHz": 5.0, "highest_NQR_line_MHz": 1.07}, "Ti2": {"Vzz_1e21_V_per_m2": -2.33, "asymmetry": 0.12, "isotope": "49Ti", "quadrupole_coupling_size_MHz": 13.9, "highest_NQR_line_MHz": 2.98}, "S1": {"Vzz_1e21_V_per_m2": -1.36, "asymmetry": 0.0, "isotope": "33S", "quadrupole_coupling_size_MHz": 2.28, "highest_NQR_line_MHz": 1.14}, "S2": {"Vzz_1e21_V_per_m2": 3.75, "asymmetry": 0.22, "isotope": "33S", "quadrupole_coupling_size_MHz": 6.29, "highest_NQR_line_MHz": 3.17}}}, "structure": {"cell": {"a": 6.843, "c": 20.576}, "sites": [["In", "3a", 0, 0, 0], ["Ti", "3b", 0, 0, 0.5], ["Ti", "9d", 0.5, 0, 0.5], ["S", "6c", 0, 0, 0.235], ["S", "18h", 0.166, 0.834, 0.0967]], "relaxed_in": "r²SCAN", "starting_structure": "a calculated one from the Alexandria database"}, "ground_state": {"method": "r²SCAN", "program": "dft", "energy_above_hull_meV_per_atom": 13, "magnetic_order": "none"}, "notes_on_the_results": {"notes": ["By Löwdin's projections, In's p orbital along the axis of Vzz holds 0.45 electrons, and the two across it 0.37 each on average. These counts move charge from anions to cations, so they compare only between sites with like neighbours, and to about 0.03 electron. In our tests an imbalance of under 0.2 electron followed the gradient poorly.", "At Ti1, Ti2, S1 and S2, a coarser mesh of k-points may change the gradient by up to a quarter, or by 0.04 × 10²¹ V/m² where it is small.", "The remaining notes are on the crystal's structure and ground state.", "Another structure of this formula, one built by analogy with a form of GaTi₄S₈, in space group F-43m, lies 11 meV per atom below the crystal."]}, "run_times": {"this_property": ["r²SCAN single point with electric field gradients, 2 runs (13 atoms): 8 s (432 k-points) and 10 s (700 k-points) on 16 vCPUs (AMD EPYC).", "r²SCAN single point (13 atoms, 432 k-points): 8 s on 16 vCPUs (AMD EPYC).", "Together these used 6.9 vCPU-minutes."]}}